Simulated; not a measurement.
{"material": "amorphous SiO₂/largely crystalline HfO₂ with an oxide layer of 50% Bi and 50% Zr", "family": "dipole layers between amorphous silica and largely crystalline hafnia", "design": {"dopant": "Bi", "codopant": "Zr", "share": 50}, "added_cations_1e14_per_cm2": {"Bi": 3.63, "Zr": 3.63}, "method": "Learned potentials made this structure. NEP89 quenched the two films, and PET-MAD relaxed them, and then, with every mass set to 25 u, melted the middle of the stack at 5000 K, held it at 3200 K for 4.5 ps, cooled it to 1400 K in 9 ps and then to 100 K, and relaxed it. r²SCAN at 500 eV (PAW, Γ point, dipole correction) then relaxed it for up to 12 steps, towards 0.12 eV/Å. Atoms tagged 0 stayed where the potentials put them, and those tagged 2 moved as one body. The undoped stacks' and crystalline oxides' values were calculated beforehand in the DFT code, with the same PAW files. A threshold shift is the vacuum step of a blank, which is the same stack with a layer of HfO₂, less this stack's.", "check_against_measurements": "This method missed its check: for six elements, differences between mean shifts were 0.32 V off, where 0.25 was allowed and predicting no change gives 0.44. That supports a large change's direction, and not its size. The other quantities are unchecked. No measured shift was compared for Bi. No measured shift was compared for Zr.", "limits": "There is no silicon channel, gate metal or fixed charge, and the layer was put at the interface by hand. The potentials have no explicit long-range electrostatics. PET-MAD's energies favour large dipoles more than r²SCAN's do, so it probably exaggerates differences between layers. The slab's free faces can set its gap. The melt's height is fixed by an assumed volume for each oxide, which the added thickness mostly repeats.", "note": "This is one small glass. Its step scatters from glass to glass by 0.6 to 1.2 V, depending on the layer, so only the mean of many is a prediction. A state's shares are as the DFT code divides it among the atoms, and another division would give other shares.", "zero_of_the_shifts": "The blank only adds HfO₂ to HfO₂, which should shift nothing, yet its vacuum step lies 0.26 ± 0.05 V from that of the stack with no layer, for an unknown cause. So the zero of these shifts is unsure by about that much, and those from the blank were mostly more negative than the measured ones.", "threshold_shift_of_all_cells_V": {"mean": -0.333, "standard_error": 0.068, "cells": 127, "mean_from_the_stack_with_no_layer": -0.069}, "r2SCAN": {"vacuum_step_hafnia_less_silica_eV": -1.223, "slab_gap_eV": 3.807, "highest_filled_state_shares": {"Si": 0.0, "O": 0.95, "Hf": 0.05, "Bi": 0.0, "Zr": 0.0}, "lowest_empty_state_shares": {"Si": 0.02, "O": 0.43, "Hf": 0.03, "Bi": 0.48, "Zr": 0.04}, "threshold_shift_V": -0.149, "largest_force_left_eV_per_angstrom": 0.089, "dopants": {"Bi": {"effective_coordination_number": 4.23, "oxygen_bond_angstrom": 2.233, "share_of_its_oxygens_on_Si": 0.44, "share_of_its_oxygens_on_Hf": 0.44}, "Zr": {"effective_coordination_number": 5.65, "oxygen_bond_angstrom": 2.122, "share_of_its_oxygens_on_Si": 0.42, "share_of_its_oxygens_on_Hf": 0.47}}, "Si_O_Si_bridges": 42, "oxygens_on_one_Si": 12, "O_O_bonds": 0}, "structure_from_the_learned_potentials": {"cell_angstrom": [10.5, 10.5, 29.0], "elements": "Si Si Si O Si O Si O O O O Si Si Si Si O O Si O Si Si O O Si O Si O O Si O O Si O Si O Si Si O Si Si Si O O O O O O O O Si O O O O Si O O O O O O O O O O O O O O O O O O Hf Hf O O O O O O O O O Hf O O O O O O O O Hf O O O Hf O Hf O O Hf O Hf Hf Hf O O O Hf O O Hf Hf O O Hf O O Hf Hf O O O Hf Hf O O Hf Hf O Hf O O O O Hf Hf O O Hf O O O Bi Zr O Bi O O O O Bi Zr O O O O O O O Bi Zr Zr O", "tags": "1011110001110111010111011010011010000100011100000101010010010000010101112111121121112221222121112212112211222222221122221121211112112121121212211111111111111111111111", "positions_angstrom": [[0.701, 4.97, 14.677], [4.583, 10.281, 5.942], [4.435, 6.348, 10.34], [1.763, 0.021, 11.566], [0.682, 9.335, 11.227], [8.152, 4.183, 9.911], [7.96, 3.932, 8.328], [3.571, 0.845, 5.184], [2.392, 4.998, 7.446], [9.366, 4.816, 12.03], [5.74, 6.813, 9.48], [6.531, 6.332, 13.262], [2.43, 1.911, 5.701], [3.168, 0.763, 11.163], [4.658, 3.107, 10.317], [3.168, 0.438, 9.586], [4.439, 0.126, 7.545], [9.436, 3.414, 12.829], [9.932, 1.533, 7.2], [8.325, 5.418, 10.964], [8.988, 0.892, 11.239], [4.306, 7.416, 11.546], [4.771, 2.489, 8.723], [1.08, 7.756, 13.695], [4.533, 4.709, 10.486], [3.667, 1.329, 8.347], [3.079, 6.562, 9.525], [2.744, 3.464, 5.273], [8.448, 7.494, 6.499], [7.491, 5.689, 14.369], [4.323, 0.202, 12.178], [3.612, 7.319, 6.229], [10.471, 4.962, 16.099], [7.721, 10.218, 5.76], [0.664, 5.128, 5.58], [2.115, 6.365, 8.278], [6.062, 6.389, 7.968], [7.648, 0.567, 12.115], [2.249, 4.91, 5.821], [8.604, 1.15, 8.054], [9.87, 1.815, 5.597], [0.343, 6.342, 13.888], [0.284, 8.766, 9.763], [8.936, 6.757, 10.235], [9.361, 3.34, 5.259], [0.924, 1.578, 5.132], [7.606, 2.42, 7.869], [9.434, 7.773, 7.777], [8.337, 8.736, 5.458], [10.042, 7.4, 9.212], [4.711, 6.505, 7.107], [3.343, 2.407, 11.105], [7.852, 10.403, 7.373], [9.802, 10.053, 11.74], [9.651, 4.77, 6.003], [9.295, 4.494, 7.575], [0.648, 6.278, 8.921], [6.132, 10.405, 5.415], [3.072, 6.178, 5.173], [6.241, 1.442, 16.678], [4.128, 8.732, 5.643], [7.008, 7.414, 7.193], [8.808, 6.131, 5.668], [6.715, 4.896, 7.957], [2.352, 7.602, 7.239], [6.126, 10.354, 14.223], [8.712, 0.802, 5.017], [2.349, 5.021, 14.803], [2.51, 1.845, 7.328], [8.88, 0.896, 9.633], [6.95, 5.745, 11.782], [9.758, 2.197, 11.78], [8.659, 1.651, 23.91], [8.654, 6.988, 19.733], [5.686, 1.867, 18.692], [1.274, 10.241, 16.918], [4.687, 1.434, 20.332], [8.629, 3.402, 21.955], [5.916, 2.531, 11.139], [9.724, 1.582, 20.28], [0.974, 8.637, 23.983], [1.894, 1.11, 19.328], [4.971, 6.301, 13.764], [9.301, 5.149, 20.203], [4.783, 5.139, 22.439], [8.662, 8.644, 23.919], [8.626, 10.39, 21.963], [6.64, 7.969, 13.123], [5.903, 3.393, 22.143], [3.413, 1.644, 23.921], [8.632, 6.901, 21.954], [0.273, 3.59, 18.717], [0.659, 6.896, 22.154], [0.81, 5.368, 17.889], [4.633, 10.328, 18.162], [3.483, 0.591, 15.221], [3.415, 8.634, 23.91], [7.373, 6.892, 23.536], [7.326, 0.775, 19.075], [10.039, 5.148, 22.441], [1.436, 2.317, 16.401], [9.872, 7.038, 18.123], [7.368, 3.397, 23.536], [3.38, 6.873, 21.961], [3.225, 6.954, 19.883], [8.746, 10.248, 19.966], [10.039, 8.642, 22.452], [3.374, 10.396, 21.965], [3.374, 3.384, 21.956], [3.413, 5.13, 23.916], [10.04, 1.645, 22.448], [0.972, 1.645, 23.978], [0.97, 5.145, 23.973], [7.37, 10.394, 23.544], [0.733, 8.618, 18.04], [4.621, 8.645, 20.286], [0.651, 3.395, 22.157], [2.124, 10.391, 23.553], [6.224, 8.64, 23.967], [0.652, 10.392, 22.17], [5.077, 10.272, 15.999], [5.909, 8.433, 18.588], [6.218, 5.144, 23.965], [0.293, 8.956, 14.431], [8.66, 5.152, 23.906], [8.87, 3.292, 19.572], [8.081, 0.567, 16.971], [7.402, 8.693, 19.9], [4.458, 3.228, 18.008], [2.122, 6.887, 23.546], [3.344, 10.441, 19.84], [9.958, 8.594, 20.272], [4.782, 1.644, 22.445], [4.538, 5.383, 20.177], [6.22, 1.65, 23.968], [9.005, 2.233, 17.671], [2.188, 8.784, 19.381], [4.791, 8.638, 22.443], [0.54, 1.623, 18.017], [5.898, 10.394, 22.159], [9.673, 10.2, 18.134], [2.123, 3.391, 23.544], [5.905, 6.889, 22.145], [1.527, 6.161, 19.587], [2.706, 4.994, 17.33], [1.345, 0.492, 14.981], [5.382, 5.077, 18.378], [6.921, 6.544, 18.657], [7.084, 3.872, 15.292], [1.05, 8.043, 12.086], [4.608, 8.361, 15.551], [5.489, 2.933, 14.211], [0.188, 3.64, 13.844], [8.306, 9.521, 13.761], [5.937, 1.551, 12.878], [8.04, 2.966, 13.544], [6.884, 3.591, 18.991], [6.856, 9.338, 17.031], [1.75, 7.335, 16.882], [8.904, 0.475, 15.205], [4.379, 7.078, 18.093], [2.663, 7.737, 14.115], [3.41, 3.361, 16.023], [3.468, 6.608, 15.94], [4.573, 8.294, 13.297], [5.073, 5.21, 16.303]]}, "structure_after_r2SCAN": {"cell_angstrom": [10.5, 10.5, 29.0], "elements": "Si Si Si O Si O Si O O O O Si Si Si Si O O Si O Si Si O O Si O Si O O Si O O Si O Si O Si Si O Si Si Si O O O O O O O O Si O O O O Si O O O O O O O O O O O O O O O O O O Hf Hf O O O O O O O O O Hf O O O O O O O O Hf O O O Hf O Hf O O Hf O Hf Hf Hf O O O Hf O O Hf Hf O O Hf O O Hf Hf O O O Hf Hf O O Hf Hf O Hf O O O O Hf Hf O O Hf O O O Bi Zr O Bi O O O O Bi Zr O O O O O O O Bi Zr Zr O", "tags": "1011110001110111010111011010011010000100011100000101010010010000010101112111121121112221222121112212112211222222221122221121211112112121121212211111111111111111111111", "positions_angstrom": [[1.035, 4.821, 14.596], [4.583, 10.281, 5.942], [4.443, 6.314, 10.35], [1.862, -0.08, 11.584], [0.779, 9.25, 11.215], [8.194, 4.129, 9.907], [7.96, 3.932, 8.328], [3.571, 0.845, 5.184], [2.392, 4.998, 7.446], [9.593, 4.773, 11.934], [5.744, 6.786, 9.486], [6.664, 6.176, 13.304], [2.43, 1.911, 5.701], [3.222, 0.711, 11.152], [4.678, 3.075, 10.333], [3.162, 0.427, 9.573], [4.439, 0.126, 7.545], [9.757, 3.37, 12.728], [9.932, 1.533, 7.2], [8.436, 5.34, 10.966], [9.121, 0.86, 11.207], [4.385, 7.353, 11.582], [4.771, 2.489, 8.723], [1.27, 7.657, 13.669], [4.545, 4.675, 10.502], [3.667, 1.329, 8.347], [3.084, 6.551, 9.534], [2.744, 3.464, 5.273], [8.448, 7.494, 6.499], [7.642, 5.565, 14.411], [4.411, 0.137, 12.119], [3.612, 7.319, 6.229], [10.795, 4.689, 16.01], [7.721, 10.218, 5.76], [0.664, 5.128, 5.58], [2.115, 6.365, 8.278], [6.062, 6.389, 7.968], [7.794, 0.556, 12.107], [2.249, 4.91, 5.821], [8.604, 1.15, 8.054], [9.87, 1.815, 5.597], [0.611, 6.211, 13.885], [0.342, 8.709, 9.752], [8.953, 6.725, 10.235], [9.361, 3.34, 5.259], [0.924, 1.578, 5.132], [7.606, 2.42, 7.869], [9.434, 7.773, 7.777], [8.337, 8.736, 5.458], [10.051, 7.371, 9.203], [4.711, 6.505, 7.107], [3.376, 2.355, 11.129], [7.852, 10.403, 7.373], [9.911, 10.004, 11.717], [9.651, 4.77, 6.003], [9.295, 4.494, 7.575], [0.646, 6.244, 8.904], [6.132, 10.405, 5.415], [3.072, 6.178, 5.173], [6.517, 1.175, 16.657], [4.128, 8.732, 5.643], [7.008, 7.414, 7.193], [8.808, 6.131, 5.668], [6.715, 4.896, 7.957], [2.352, 7.602, 7.239], [6.231, 10.114, 14.113], [8.712, 0.802, 5.017], [2.672, 4.88, 14.734], [2.51, 1.845, 7.328], [8.92, 0.847, 9.614], [7.078, 5.57, 11.831], [9.976, 2.143, 11.66], [8.937, 1.339, 23.867], [8.942, 6.684, 19.678], [5.975, 1.605, 18.673], [1.524, 9.992, 16.872], [4.964, 1.136, 20.29], [8.907, 3.09, 21.913], [5.935, 2.471, 11.142], [10.01, 1.274, 20.23], [1.253, 8.325, 23.941], [2.172, 0.799, 19.317], [5.101, 6.19, 13.803], [9.578, 4.851, 20.158], [5.062, 4.827, 22.397], [8.941, 8.331, 23.877], [8.904, 10.078, 21.921], [6.802, 7.799, 13.11], [6.182, 3.08, 22.101], [3.692, 1.332, 23.879], [8.91, 6.589, 21.911], [0.544, 3.304, 18.682], [0.937, 6.583, 22.112], [1.084, 5.067, 17.838], [4.888, 10.041, 18.113], [3.73, 0.309, 15.13], [3.693, 8.322, 23.867], [7.651, 6.58, 23.493], [7.583, 0.46, 19.045], [10.317, 4.835, 22.398], [1.73, 2.056, 16.409], [10.156, 6.741, 18.066], [7.646, 3.085, 23.493], [3.658, 6.561, 21.919], [3.503, 6.661, 19.84], [9.024, 9.94, 19.924], [10.317, 8.33, 22.41], [3.652, 10.084, 21.922], [3.653, 3.071, 21.913], [3.691, 4.818, 23.873], [10.318, 1.333, 22.405], [1.251, 1.333, 23.935], [1.248, 4.833, 23.931], [7.649, 10.082, 23.501], [1.023, 8.324, 17.971], [4.911, 8.343, 20.237], [0.93, 3.083, 22.115], [2.402, 10.078, 23.51], [6.502, 8.328, 23.925], [0.931, 10.08, 22.127], [5.316, 10.059, 15.99], [6.193, 8.143, 18.526], [6.496, 4.831, 23.922], [0.423, 8.812, 14.414], [8.938, 4.839, 23.864], [9.148, 2.991, 19.545], [8.345, 0.278, 16.943], [7.687, 8.386, 19.83], [4.742, 2.946, 17.939], [2.401, 6.574, 23.504], [3.632, 10.134, 19.804], [10.232, 8.289, 20.232], [5.061, 1.332, 22.403], [4.819, 5.086, 20.123], [6.499, 1.338, 23.926], [9.272, 1.934, 17.656], [2.477, 8.488, 19.316], [5.069, 8.326, 22.4], [0.824, 1.33, 18.018], [6.177, 10.082, 22.116], [9.928, 9.888, 18.078], [2.401, 3.079, 23.502], [6.183, 6.577, 22.102], [1.801, 5.883, 19.524], [2.981, 4.733, 17.28], [1.601, 0.308, 14.955], [5.664, 4.807, 18.33], [7.21, 6.25, 18.59], [7.43, 3.68, 15.26], [1.133, 7.947, 12.062], [4.855, 8.155, 15.558], [5.816, 2.734, 14.206], [0.588, 3.555, 13.644], [8.493, 9.369, 13.677], [6.027, 1.376, 12.808], [8.437, 2.938, 13.549], [7.156, 3.304, 18.979], [7.118, 9.064, 16.962], [2.04, 7.088, 16.806], [9.052, 0.293, 15.129], [4.66, 6.789, 18.054], [2.852, 7.715, 14.075], [3.702, 3.151, 15.982], [3.78, 6.385, 15.859], [4.766, 8.239, 13.312], [5.333, 4.947, 16.257]]}, "run_times": ["melt and quench of 2 cells with the learned potential PET-MAD, 64 runs (166 atoms): 2,964 to 5,564 s each on 4 vCPUs (AMD EPYC).", "r²SCAN relaxation, 128 runs (166 atoms): 110 to 725 s each on 16 vCPUs (AMD EPYC, Intel Xeon).", "HSE06 single point, 4 runs (166 atoms): 494 to 808 s each on 16 vCPUs (AMD EPYC, Intel Xeon)."]}